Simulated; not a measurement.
{"formula": "Ce5V2O12", "space_group": "P1", "property": "plasma frequency and Fermi velocity", "method": {"name": "r²SCAN+U (U = 1 eV on Ce and 1 eV on V)", "program": "The DFT code and BoltzTraP2 26.3.1", "known_error": "In our tests on 28 metals, its plasma frequencies missed the measured ones by 13% in the median and were mostly too high, most of all in the magnets Fe and FeSn, at 1.7 and 2.6 times the measured."}, "notes": ["BoltzTraP2 interpolated the bands from 1145 irreducible k-points. The sums over the Fermi surface are at 300 K, without spin–orbit coupling. The plasma frequency is Drude's, unscreened. All electrons are taken to have one mean free path λ, which isn't calculated. Correlations that make electrons heavier are left out.", "These figures depend on the U, and this method can leave a real Mott insulator metallic.", "These are the figures of the magnetic order that is given, and can change much with that order.", "Where Ce's 4f states lie at the Fermi level, their correlation can make the real velocity and plasma frequency far lower.", "The remaining notes are on the crystal's structure and ground state.", "r²SCAN+U can choose the wrong magnetic order, or give one to a crystal that really has none.", "With a U, an order of the d orbitals can distort a crystal far more than it really does."], "caution": "Some of these results are doubtful; see the notes after them.", "structure": {"cell": {"a": 5.883, "b": 6.952, "c": 7.516, "alpha": 105.51, "beta": 90.15, "gamma": 114.94}, "sites": [["Ce", "1a", 0, 0, 0], ["Ce", "1a", 0.0051, 0.0054, 0.4926], ["Ce", "1a", 0.3119, 0.6243, 0.1555], ["Ce", "1a", 0.6215, 0.2427, 0.8095], ["Ce", "1a", 0.6264, 0.2487, 0.3023], ["V", "1a", 0.0841, 0.6241, 0.6587], ["V", "1a", 0.5461, 0.6242, 0.6435], ["O", "1a", 0.2151, 0.9511, 0.7321], ["O", "1a", 0.219, 0.9389, 0.2291], ["O", "1a", 0.2916, 0.6225, 0.8327], ["O", "1a", 0.3144, 0.626, 0.469], ["O", "1a", 0.407, 0.3108, 0.0731], ["O", "1a", 0.4098, 0.2971, 0.5695], ["O", "1a", 0.7175, 0.9345, 0.2262], ["O", "1a", 0.7349, 0.9515, 0.7367], ["O", "1a", 0.8063, 0.6223, 0.8249], ["O", "1a", 0.8235, 0.6261, 0.4748], ["O", "1a", 0.8905, 0.2972, 0.5648], ["O", "1a", 0.9071, 0.3127, 0.0759]], "relaxed_in": "r²SCAN+U (U = 1 eV on Ce and 1 eV on V)", "starting_structure": "a calculated one from the Alexandria database"}, "values": {"plasma_frequency_eV": 0.24, "rms_fermi_velocity_1e5_m_per_s": 0.2, "resistivity_times_mean_free_path_1e-16_ohm_m2": 194, "lowest_plasma_frequency_eV": 0.07, "highest_plasma_frequency_eV": 0.4, "resistivity_times_mean_free_path_along_best_axis_1e-16_ohm_m2": 77.2, "resistivity_times_mean_free_path_along_worst_axis_1e-16_ohm_m2": null, "spin_polarisation_of_current_percent": 100}, "ground_state": {"method": "r²SCAN+U", "program": "dft", "energy_above_hull_meV_per_atom": 19, "magnetic_order": "ferromagnetic", "kind_of_order_is_decided_in_this_method": false}, "notes_on_the_results": {"notes": ["The plasma frequency is 0.40 eV at 2° from c, 0.10 at 14° from the normal to the ac plane and 0.07 at 14° from a, with a root mean square of 0.24.", "The resistivity times λ is 77.2 × 10⁻¹⁶ Ω m² at 3° from c, 626 at 6° from the normal to the ac plane and 1100 at 5° from a, with a harmonic mean of 194. A product of over 999 isn't given as a value, since it is only rough, and the k-mesh's noise can make it far too low.", "The mean plasma frequency is 0.24 eV for the majority spin and 0.00 eV for the minority spin, which add in squares. In these sums the two spins have 0.83 and 0.00 states per eV and atom. With one relaxation time, the current's spin polarisation is 100%, in favour of the majority spin.", "A plasma frequency under 0.2 eV may be mostly the k-mesh's noise.", "The remaining notes are on the crystal's structure and ground state.", "The crystal's relaxation began in space group C2/m with 19 atoms in the primitive cell, and didn't keep that symmetry.", "One structure of this formula that might lie lower, Ce₅V₂O₁₂ (from Alexandria, space group C2/m, with 19 atoms in its primitive cell), went uncalculated, so the energy above the hull may be too low.", "The magnetic order is undecided, since the lowest states are too close to rank with confidence.", "The crystal comes out as a metal with its U, which suits insulators: a U favours moments, and an order of charges or orbitals that would open a gap can be missed."]}, "run_times": {"this_property": ["r²SCAN+U single point with band energies, 6 runs (19 atoms, 420 k-points, spin-polarised): from 21 min (bands at 320 k-points) to 44 min (bands at 402 k-points) on 16 vCPUs (Intel Xeon), summing to 2.8 h.", "BoltzTraP2, band interpolation and Boltzmann transport, 3 runs (19 atoms, 5 bands): from 2 s (148 irreducible k-points) to 5 s (1,145 irreducible k-points) on 4 vCPUs (AMD EPYC), summing to 9 s.", "Together these used 45 vCPU-hours."]}}